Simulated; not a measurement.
{"formula": "Ag3VS4", "space_group": "P-43m", "property": "Raman spectrum", "method": {"name": "harmonic modes at Γ, from force constants by displacements in r²SCAN+rVV10, and Born charges and Raman tensors by perturbation theory in r²SCAN, with Placzek's formula for a powder's areas at 532 nm and 300 K, off resonance", "program": "The DFT code, with our own scripts for the modes, their symmetries and their areas", "known_error": "In our tests on 40 insulators, half of 110 measured Raman lines were met within 1.4%, and nine in ten within 7%; the line of largest area was the one that is measured strongest in 8 of 10 crystals (whose spectra we took from memory), and no efficiency was set against a measured one."}, "notes": ["Strongest means of largest area. Widths aren't calculated, and a narrow line may stand taller.", "Only a few kinds of bond are examined in naming a mode's motion, so it may also stretch others.", "Stability away from Γ wasn't calculated.", "The remaining notes are on the crystal's structure and ground state.", "r²SCAN+rVV10 puts Cu's and Ag's filled d levels too high, so such a compound's gap is typically 0.6 to 1.1 eV too narrow, and can close."], "caution": "Some of these results are doubtful; see the notes after them.", "values": {"lines_allowed_by_symmetry": 6, "strongest_line_cm-1": 301, "strongest_line_percent_of_area": 43, "strongest_line_efficiency_1e-9_per_cm_per_sr": 2500, "total_efficiency_1e-9_per_cm_per_sr": 5800, "lines": [{"frequency_cm-1": 107, "symmetry": "T2", "area_percent_of_strongest": 20, "kinetic_energy_and_motion": "Ag 95%"}, {"frequency_cm-1": 145, "symmetry": "T2", "area_percent_of_strongest": 35, "kinetic_energy_and_motion": "S 37%, V 33%, Ag 30%"}, {"frequency_cm-1": 294, "symmetry": "T2", "area_percent_of_strongest": "<1", "kinetic_energy_and_motion": "S 89%"}, {"frequency_cm-1": 301, "symmetry": "E", "area_percent_of_strongest": 100, "kinetic_energy_and_motion": "S 100%"}, {"frequency_cm-1": 359, "symmetry": "A1", "area_percent_of_strongest": 71, "kinetic_energy_and_motion": "S 100%; stretches V–S"}, {"frequency_cm-1": 393, "symmetry": "T2", "area_percent_of_strongest": 8, "kinetic_energy_and_motion": "V 54%, S 45%; stretches V–S"}], "optical_modes_by_where_symmetry_allows_them": {"Raman": "A1 + E", "Raman and infrared": "4T2", "neither Raman nor infrared": "2T1"}, "mean_electronic_permittivity": 5.48}, "structure": {"cell": {"a": 5.922}, "sites": [["Ag", "3c", 0, 0.5, 0.5], ["V", "1b", 0.5, 0.5, 0.5], ["S", "4e", 0.2817, 0.2817, 0.2817]], "relaxed_in": "r²SCAN+rVV10", "starting_structure": "a calculated one, made by putting other elements into a structure from the Materials Project or the Crystallography Open Database and relaxing it with the learned potential PET-OMat"}, "ground_state": {"method": "r²SCAN+rVV10", "program": "dft", "energy_above_hull_meV_per_atom": 58, "magnetic_order": "none"}, "notes_on_the_results": {"notes": ["The line at 359 cm⁻¹ is 71% as strong as the strongest, so the calculation's error could make them change places.", "With a least direct gap of only 1.09 eV in r²SCAN+rVV10, the Raman strengths are rough, and in our test a gap of 1.2 eV gave ZnO the wrong strongest line. They grow fast as a gap narrows, so any error in the gap shows in them, and a laser of 2.33 eV that is near the real gap, or above it, gives other strengths, by resonance.", "Polar modes are given at their transverse frequencies, with only the Raman area that is scattered within about 15 cm⁻¹ of those. Their longitudinal and oblique waves scatter at other frequencies, up to 404 cm⁻¹, and are left out of the lines, the total and the shares.", "The remaining notes are on the crystal's structure and ground state.", "The crystal lies 58 meV per atom above another structure of this formula, one from our own calculations in space group Pmn2_1."]}, "run_times": {"this_property": ["r²SCAN+rVV10 finite-difference Γ-point phonons with their ground state (8 atoms, 108 k-points): 33 s on 16 vCPUs (Intel Xeon).", "r²SCAN DFPT permittivity and Born charges with their ground state (8 atoms, 108 k-points, further k-points of its own for the field's response): 45 s on 4 vCPUs (Intel Xeon).", "r²SCAN DFPT Raman tensors and χ⁽²⁾ with their ground state (8 atoms, 4×4×4 k-mesh, 5×5×5 k-mesh for the density and further k-points of its own for the field's response): 39 s on 16 vCPUs (Intel Xeon).", "Together these used 22 vCPU-minutes."]}}